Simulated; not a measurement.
{"formula": "NbPtSe4", "space_group": "Cm", "property": "plasma frequency and Fermi velocity", "method": {"name": "r²SCAN+rVV10", "program": "The DFT code and BoltzTraP2 26.3.1", "known_error": "In our tests on 28 metals, its plasma frequencies missed the measured ones by 13% in the median and were mostly too high, most of all in the magnets Fe and FeSn, at 1.7 and 2.6 times the measured."}, "notes": ["BoltzTraP2 interpolated the bands from 457 irreducible k-points. The sums over the Fermi surface are at 300 K, without spin–orbit coupling. The plasma frequency is Drude's, unscreened. All electrons are taken to have one mean free path λ, which isn't calculated. Correlations that make electrons heavier are left out."], "structure": {"cell": {"a": 12.764, "b": 3.563, "c": 6.043, "beta": 102.33}, "sites": [["Pt", "2a", 0, 0, 0], ["Nb", "2a", 0.4962, 0, 0.5841], ["Se", "2a", 0.1077, 0, 0.4089], ["Se", "2a", 0.391, 0, 0.1419], ["Se", "2a", 0.6358, 0, 0.9346], ["Se", "2a", 0.8561, 0, 0.6264]], "relaxed_in": "r²SCAN+rVV10", "starting_structure": "a calculated one from the Alexandria database"}, "values": {"plasma_frequency_eV": 2.13, "rms_fermi_velocity_1e5_m_per_s": 2.46, "resistivity_times_mean_free_path_1e-16_ohm_m2": 28.4, "lowest_plasma_frequency_eV": 1.07, "highest_plasma_frequency_eV": 2.72, "resistivity_times_mean_free_path_along_best_axis_1e-16_ohm_m2": 18.5, "resistivity_times_mean_free_path_along_worst_axis_1e-16_ohm_m2": 101}, "ground_state": {"method": "r²SCAN+rVV10", "program": "dft", "energy_above_hull_meV_per_atom": 105, "magnetic_order": "none"}, "notes_on_the_results": {"notes": ["The plasma frequency is 2.72 eV at 3° from c, 2.25 along b and 1.07 at 3° from the normal to the bc plane, with a root mean square of 2.13. On their own k-mesh, these sums have 0.64 states per eV and atom at the Fermi level.", "The resistivity times λ is 18.5 × 10⁻¹⁶ Ω m² at 3° from c, 24.0 along b and 101 at 3° from the normal to the bc plane, with a harmonic mean of 28.4."]}, "run_times": {"this_property": ["r²SCAN+rVV10 single point with band energies, 3 runs (6 atoms, 360 k-points): from 12 s (bands at 162 k-points) to 22 s (bands at 320 k-points) on 16 vCPUs (AMD EPYC), summing to 53 s.", "BoltzTraP2, band interpolation and Boltzmann transport, 2 runs (6 atoms, 2 bands): 3 s (162 irreducible k-points) and 4 s (457 irreducible k-points) on 4 vCPUs (AMD EPYC).", "Together these used 15 vCPU-minutes."]}}